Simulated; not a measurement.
{"formula": "Cu6FeGeSe8", "space_group": "F-43m", "property": "magnetocrystalline anisotropy and orbital moments", "method": {"name": "r²SCAN with spin–orbit coupling, by second variation with a local stand-in for r²SCAN's exchange–correlation kernel in the spins' response", "program": "dft", "known_error": "We haven't tested its orbital moments against measurements."}, "notes": ["Orbital moments are means over a site's atoms, within atomic spheres, in second variation, and positive where parallel to the atom's spin.", "The finest k-mesh has 125 points, with 183 empty bands and a smearing of 0.1 eV.", "An element's sites are numbered as they come in the structure.", "The remaining notes are on the crystal's structure and ground state.", "Without a U, r²SCAN can turn an insulating sulfide or selenide with moments into a metal, as r²SCAN did GaV₄S₈ in our tests, though most such metals had no gap in HSE06 either.", "r²SCAN can give a metal moments that are too large, or that the real one lacks, and can choose the wrong order."], "structure": {"cell": {"a": 11.012}, "sites": [["Cu", "24f", 0.2462, 0, 0], ["Fe", "4c", 0.25, 0.25, 0.25], ["Ge", "4d", 0.75, 0.75, 0.75], ["Se", "16e", 0.126, 0.126, 0.126], ["Se", "16e", 0.6237, 0.6237, 0.6237]], "relaxed_in": "r²SCAN", "starting_structure": "a calculated one, made by putting other elements into a structure from the Materials Project or the Crystallography Open Database and relaxing it with the learned potential PET-OMat"}, "values": {"anisotropy_constant_MJ_per_m3": null, "spin_magnetisation_T": 0.1, "orbital_moments_μB": {"spins along a": {"Cu": 0.007, "Fe": 0.063}}}, "ground_state": {"method": "r²SCAN", "program": "dft", "energy_above_hull_meV_per_atom": 18, "magnetic_order": "ferromagnetic"}, "notes_on_the_results": {"notes": ["Spin–orbit coupling is added to the collinear state by second variation. In r²SCAN the spin moments within atomic spheres are Cu −0.09, Fe 3.34, Se2 −0.05 μB.", "The crystal and its order are cubic, so to second order in the coupling no direction is favoured. The fourth-order constant that is left isn't calculated. In a metal it is usually some hundredths of a MJ/m³, but can be much more where an atom has a large orbital moment."]}, "run_times": {"this_property": ["r²SCAN single point with force-theorem magnetic anisotropy (16 atoms, 5×5×5 k-mesh, spin-polarised): 75 s on 16 vCPUs (Intel Xeon)."]}}